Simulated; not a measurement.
{"formula": "Y2Ru3Sn5", "space_group": "Ibam", "property": "Mössbauer parameters", "of": {"nucleus": "119Sn"}, "method": {"name": "r²SCAN", "program": "dft", "known_error": "In our tests its isomer shifts missed 27 measured ones by 0.12 mm/s on average, and its splittings were typically a quarter off, and too large for tin(II)."}, "notes": ["The parameters are for atoms at rest. Velocities are for the γ ray of 23.87 keV. The splitting has the sign of eQVzz, for the excited level's tabulated quadrupole moment Q of −132 mb (Stone, IAEA, INDC(NDS)-0833, 2021). A site's number counts its element's sites in the structure's order.", "The isomer shift is against CaSnO₃ or SnO₂, from the density at the nucleus by a straight line that is fitted to the measured shifts of 27 sites. How well it ranks similar crystals hasn't been tested.", "Spin–orbit coupling is left out, which can move the gradients at and beside Sn. In our tests it moved some heavy elements' by next to nothing, and Bi's in Bi₂Se₃ by over half.", "Where the asymmetry is near 1, the signs and Vzz's axis say little."], "structure": {"cell": {"a": 10.45, "b": 13.424, "c": 6.088}, "sites": [["Y", "8j", 0.2234, 0.3444, 0], ["Ru", "4a", 0, 0, 0.25], ["Ru", "8j", 0.0883, 0.6502, 0], ["Sn", "4b", 0.5, 0, 0.25], ["Sn", "8g", 0, 0.2042, 0.25], ["Sn", "8j", 0.1856, 0.0748, 0]], "relaxed_in": "r²SCAN", "starting_structure": "a guess, made by putting other elements into another crystal's structure, and relaxing or resizing it with learned potentials"}, "values": {"sites": {"Sn1": {"isomer_shift_mm_per_s": 1.72, "quadrupole_splitting_mm_per_s": 2.21, "Vzz_1e21_V_per_m2": -26.5, "asymmetry": 0.14, "Vzz_axis": "along b"}, "Sn2": {"isomer_shift_mm_per_s": 1.77, "quadrupole_splitting_mm_per_s": -1.49, "Vzz_1e21_V_per_m2": 16.0, "asymmetry": 0.87, "Vzz_axis": "at 70° to its shortest bond (to Ru)"}, "Sn3": {"isomer_shift_mm_per_s": 1.8, "quadrupole_splitting_mm_per_s": 2.24, "Vzz_1e21_V_per_m2": -25.5, "asymmetry": 0.61, "Vzz_axis": "towards a neighbouring Ru"}}, "mean_isomer_shift_mm_per_s": 1.77}, "ground_state": {"method": "r²SCAN", "program": "dft", "energy_above_hull_meV_per_atom": 39, "magnetic_order": "none"}, "notes_on_the_results": {"notes": ["By Löwdin's projections, Sn1's valence shell holds 1.34 s and 2.70 p electrons, of which the p orbital along the axis of Vzz holds 1.08 electrons, and the two across it 0.81 each on average; Sn2's valence shell holds 1.31 s and 2.77 p electrons, of which the p orbital along the axis of Vzz holds 0.81 electrons, and the two across it 0.98 each on average; Sn3's valence shell holds 1.34 s and 2.75 p electrons, of which the p orbital along the axis of Vzz holds 1.05 electrons, and the two across it 0.85 each on average. These counts move charge from anions to cations, so they compare only between sites with like neighbours, and to about 0.03 electron. In our tests such counts followed large changes of a gradient, but not always those of about 10%. In a few test crystals an s electron was worth about +3.6 mm/s of shift, and a p electron −0.4."]}, "run_times": {"this_property": ["r²SCAN single point with electric field gradients, 2 runs (20 atoms): 18 s (256 k-points) and 20 s (432 k-points) on 16 vCPUs.", "r²SCAN single point (20 atoms, 256 k-points): 20 s on 16 vCPUs (AMD EPYC).", "Together these used 15 vCPU-minutes."]}}